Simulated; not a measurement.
{"formula": "Y4Ir2Au", "space_group": "R-3m", "property": "relaxed structure and formation energy", "method": {"name": "r²SCAN", "program": "dft", "known_error": "On alloys and other crystals with few anions or none in our tests, it missed measured formation enthalpies by 0.05 eV per atom and volumes by 1.5% on average. Its competing phases and elements may have used any of our builds. Put on one zero, their energies agreed within 0.13 meV per atom in nine of ten, but about one magnetic run in fifty ended in another state."}, "notes": ["A learned potential took the relaxation's first steps, and DFT finished it. No distortion of lower symmetry was looked for, except any that an order of spins or orbitals brings, so the crystal may be unstable against one.", "The values with spin–orbit coupling rest on a further run, with no atom moved. All the others leave it out.", "The hull is built from a list of measured and predicted phases of these elements, in the same method. Most of those were relaxed by a learned potential and then loosely by DFT, which in a few left the potential's cell as it was.", "In our tests the cohesive energies of 22 transition metals missed by 0.4 eV per atom on average, and a compound carries its elements' errors in proportion.", "The states at the Fermi level are averaged over about 0.1 eV.", "A label such as Y1 counts that element's sites, in the structure's order.", "The formation energy is relative to hcp Y (ferromagnetic in r²SCAN, unlike the real metal; the moments lower that metal by about 40 meV per Y atom), fcc Ir and fcc Au.", "Our list of phases has no other structure of this formula, so none was compared."], "structure": {"cell": {"a": 4.878, "c": 23.718}, "sites": [["Y", "6c", 0, 0, 0.1283], ["Y", "6c", 0, 0, 0.3787], ["Ir", "6c", 0, 0, 0.2499], ["Au", "3a", 0, 0, 0]], "relaxed_in": "r²SCAN", "before_relaxation": {"source": "a calculated one from the Alexandria database", "space_group": "R-3m", "cell": {"a": 4.909, "c": 23.804}, "sites": [["Y", "6c", 0, 0, 0.1283], ["Y", "6c", 0, 0, 0.3791], ["Ir", "6c", 0, 0, 0.2502], ["Au", "3a", 0, 0, 0]]}}, "values": {"formation_energy_eV_per_atom": -0.843, "energy_above_hull_meV_per_atom": 34, "cohesive_energy_eV_per_atom": 5.72, "band_gap_eV": 0.0, "states_at_fermi_level_per_eV_per_atom": 0.52, "unenhanced_sommerfeld_coefficient_mJ_per_K2_per_mol_of_atoms": 1.23, "density_g_per_cm3": 9.55, "volume_Å3_per_atom": 23.27, "magnetic_order": "none", "formation_energy_with_spin_orbit_eV_per_atom": -0.842, "band_gap_with_spin_orbit_eV": 0.0, "states_at_fermi_level_with_spin_orbit_per_eV_per_atom": 0.49, "dimensions_of_bonding": 3, "is_polar": false, "nearest_neighbours_Å": {"Y–Ir": 2.89, "Y–Au": 3.02}, "neighbours": {"Y1": "4 Ir (1 at 2.89 and 3 at 3.01 Å), 1 Au at 3.04 Å and 6 Y (3 at 3.35 and 3 at 3.43 Å)", "Y2": "4 Ir (3 at 2.96 and 1 at 3.05 Å), 3 Au at 3.02 Å and 6 Y (3 at 3.43 and 3 at 3.55 Å)", "Ir": "8 Y at 2.89 to 3.05 Å and 3 Au at 3.44 Å", "Au": "8 Y (6 at 3.02 and 2 at 3.04 Å) and 6 Ir at 3.44 Å"}, "lowest_mixture_of_other_formulas": [{"formula": "Y5Ir3", "space_group": "P4/ncc", "share_of_atoms": 0.381, "formation_energy_eV_per_atom": -0.832, "structure_is_from": "the Materials Project"}, {"formula": "Y4Ir3", "space_group": "R-3m", "share_of_atoms": 0.333, "formation_energy_eV_per_atom": -0.859, "structure_is_from": "Alexandria"}, {"formula": "YAu", "space_group": "Cmcm", "share_of_atoms": 0.286, "formation_energy_eV_per_atom": -0.957, "structure_is_from": "the Materials Project"}], "energy_above_that_mixture_meV_per_atom": 34}, "notes_on_the_results": {"notes": ["No lower state came from starting with parallel spins."]}, "run_times": {"relaxation_and_ground_state": ["The learned potential PET-MAD, first guess at the structure, which DFT may not use (7 atoms): 8 s on 4 vCPUs (AMD EPYC).", "r²SCAN single point, 5 runs (7 atoms): from 7 s (196 k-points, light settings) to 14 s (196 k-points, spin-polarised, light settings) on 4 vCPUs (AMD EPYC), summing to 54 s.", "r²SCAN relaxation (7 atoms, 256 k-points, 5 steps): 19 s on 4 vCPUs (AMD EPYC).", "r²SCAN single point with band energies (7 atoms, 256 k-points, bands at 154 k-points): 17 s on 4 vCPUs (AMD EPYC).", "r²SCAN single point with density of states (7 atoms, 108 k-points, 864-point k-mesh for the density of states): 15 s on 4 vCPUs (AMD EPYC).", "r²SCAN+SOC single point with density of states (7 atoms, 108 k-points, 864-point k-mesh for the density of states): 16 s on 16 vCPUs (AMD EPYC).", "Together these used 12 vCPU-minutes."]}}